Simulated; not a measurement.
{"formula": "Ba2YGaO5", "space_group": "P2_1/c", "property": "relaxed structure and formation energy", "method": {"name": "r²SCAN", "program": "dft", "known_error": "On oxides and halides in our tests, it missed measured formation enthalpies by 0.07 eV per atom and volumes by 1% on average. Its competing phases and elements may have used any of our builds. Put on one zero, their energies agreed within 0.13 meV per atom in nine of ten, but about one magnetic run in fifty ended in another state."}, "notes": ["A learned potential took the relaxation's first steps, and DFT finished it. No distortion of lower symmetry was looked for, except any that an order of spins or orbitals brings, so the crystal may be unstable against one.", "The hull is built from a list of measured and predicted phases of these elements, in the same method. Most of those were relaxed by a learned potential and then loosely by DFT, which in a few left the potential's cell as it was.", "In our tests the cohesive energies of 22 transition metals missed by 0.4 eV per atom on average, and a compound carries its elements' errors in proportion.", "A label such as Ba1 counts that element's sites, in the structure's order.", "The formation energy is relative to bcc Ba, hcp Y (ferromagnetic in r²SCAN, unlike the real metal; the moments lower that metal by about 40 meV per Y atom), α-Ga and O₂ molecules.", "Our list of phases has no other structure of this formula, so none was compared.", "The gap in r²SCAN is typically 20 to 30% too narrow, by our tests."], "values": {"formation_energy_eV_per_atom": -3.027, "energy_above_hull_meV_per_atom": 0, "cohesive_energy_eV_per_atom": 5.83, "band_gap_eV": 4.27, "gap_is_direct": false, "least_direct_gap_eV": 4.28, "density_g_per_cm3": 5.73, "volume_Å3_per_atom": 16.52, "magnetic_order": "none", "dimensions_of_bonding": 3, "is_polar": false, "nearest_neighbours_Å": {"Ga–O": 1.84, "Y–O": 2.18, "Ba–O": 2.64}, "neighbours": {"Ba1": "10 O at 2.65 to 3.28 Å and 1 Ga at 3.27 Å", "Ba2": "9 O at 2.64 to 3.38 Å [1 more O at 3.86 Å]", "Y": "6 O at 2.18 to 2.39 Å [YO₆ octahedron, angles 82 to 101°]", "Ga": "4 O (1 at 1.84 and 3 at 1.86 Å) [GaO₄ tetrahedron, angles 103 to 120°]", "O1": "2 Y at 2.18 and 2.21 Å (159° apart) and 4 Ba (2 at 2.64 to 2.65 and 2 at 3.16 to 3.18 Å)", "O2": "1 Ga at 1.86 Å, 1 Y at 2.31 Å and 4 Ba at 2.73 to 3.20 Å", "O3 and O4": "1 Ga at 1.86 Å, 1 Y at 2.26 Å and 4 Ba (2 at 2.71 to 2.78 and 2 at 3.23 to 3.38 Å)", "O5": "1 Ga at 1.84 Å, 1 Y at 2.39 Å and 3 Ba (1 at 2.66, 1 at 2.92 and 1 at 3.23 Å)"}, "shortest_distances_of_other_pairs_Å": {"Ba–Y": 3.57, "Y–Ga": 3.77, "Ba–Ba": 3.82}, "lowest_mixture_of_other_formulas": [{"formula": "Ba6Y2Ga4O15", "space_group": "P2/c", "share_of_atoms": 0.75, "formation_energy_eV_per_atom": -2.887, "structure_is_from": "the Materials Project"}, {"formula": "BaY2O4", "space_group": "Pnma", "share_of_atoms": 0.194, "formation_energy_eV_per_atom": -3.585, "structure_is_from": "the Materials Project"}, {"formula": "BaO", "space_group": "Fm-3m", "share_of_atoms": 0.056, "formation_energy_eV_per_atom": -2.759, "structure_is_from": "the Materials Project"}], "energy_above_that_mixture_meV_per_atom": -11}, "structure": {"cell": {"a": 7.773, "b": 6.072, "c": 14.604, "beta": 120.36}, "sites": [["Ba", "4e", 0.1148, 0.2422, 0.1198], ["Ba", "4e", 0.3664, 0.7395, 0.349], ["Y", "4e", 0.1375, 0.2487, 0.3713], ["Ga", "4e", 0.3398, 0.7371, 0.083], ["O", "4e", 0.0252, 0.5461, 0.7727], ["O", "4e", 0.1639, 0.7348, 0.633], ["O", "4e", 0.2561, 0.5456, 0.479], ["O", "4e", 0.2868, 0.0382, 0.5192], ["O", "4e", 0.3905, 0.2351, 0.8246]], "relaxed_in": "r²SCAN", "before_relaxation": {"source": "a guess, made by putting other elements into another crystal's structure, and relaxing or resizing it with learned potentials", "space_group": "P2_1/c", "cell": {"a": 7.804, "b": 6.07, "c": 14.632, "beta": 120.61}, "sites": [["Ba", "4e", 0.1139, 0.2431, 0.1199], ["Ba", "4e", 0.3661, 0.7405, 0.3498], ["Y", "4e", 0.1373, 0.2478, 0.3717], ["Ga", "4e", 0.3404, 0.7387, 0.0841], ["O", "4e", 0.0256, 0.5485, 0.7735], ["O", "4e", 0.1653, 0.7356, 0.6343], ["O", "4e", 0.2561, 0.5425, 0.4803], ["O", "4e", 0.2862, 0.0367, 0.5195], ["O", "4e", 0.389, 0.2354, 0.8251]]}}, "notes_on_the_results": {"notes": ["Through its 10 O, Ba1 shares faces with 5 Ba, 4 Y and 1 Ga, edges with 1 Ba and 2 Ga, and corners with 9 Ba and 1 Ga. Through its 9 O, Ba2 shares faces with 3 Ba and 3 Y, edges with 3 Ba, 1 Y and 3 Ga, and corners with 9 Ba and 1 Ga. Through its 6 O, Y shares faces with 7 Ba, an edge with 1 Ba, and corners with 2 Y (Y–O–Y 159°) and 4 Ga. Through its 4 O, Ga shares a face with 1 Ba, edges with 5 Ba, and corners with 2 Ba and 4 Y.", "The relaxed crystal is itself among the listed phases, one built by analogy with a form of Ba₂YFeO₅.", "No moments survive from a start with parallel spins.", "The band gap is indirect, from a point near k = (0.25, 0, 0.08) to Γ. At their nearest, the two edges' k-points lie 0.26 Å⁻¹ apart. The least direct gap lies at Γ. Here k is in the reciprocal axes of the conventional cell."]}, "run_times": {"relaxation_and_ground_state": ["The learned potential PET-MAD, first guess at the structure, which DFT may not use (36 atoms): 21 s on 4 vCPUs (AMD EPYC).", "r²SCAN single point, 2 runs (36 atoms): 13 s (18 k-points, spin-polarised) and 23 s (72 k-points) on 16 vCPUs (AMD EPYC).", "r²SCAN relaxation (36 atoms, 18 k-points, 5 steps): 18 s on 16 vCPUs (AMD EPYC).", "r²SCAN single point with band energies, 2 runs (36 atoms, 18 k-points): 15 s (bands at 21 k-points) and 24 s (bands at 50 k-points) on 16 vCPUs (AMD EPYC).", "Together these used 26 vCPU-minutes."]}}